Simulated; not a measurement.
{"material": "amorphous SiO₂/largely crystalline HfO₂ with an oxide layer of 50% Mg and 50% Sm", "family": "dipole layers between amorphous silica and largely crystalline hafnia", "design": {"dopant": "Mg", "codopant": "Sm", "share": 50}, "added_cations_1e14_per_cm2": {"Mg": 3.63, "Sm": 3.63}, "method": "Learned potentials made this structure. NEP89 quenched the two films, and PET-MAD relaxed them, and then, with every mass set to 25 u, melted the middle of the stack at 5000 K, held it at 3200 K for 4.5 ps, cooled it to 1400 K in 9 ps and then to 100 K, and relaxed it. r²SCAN in our DFT code at 500 eV (PAW, Γ point, dipole correction) then relaxed it for up to 12 steps, towards 0.12 eV/Å. Atoms tagged 0 stayed where the potentials put them, and those tagged 2 moved as one body. The undoped stacks' and crystalline oxides' values were calculated beforehand in our DFT code, with the same PAW files. A threshold shift is the vacuum step of a blank, which is the same stack with a layer of HfO₂, less this stack's. The learned potential is poor for open 4f shells, so it melted Y in place of Sm, and only the DFT relaxation tells the two apart. There Sm is trivalent, with its 4f electrons held in the core, so their levels are left out of the gap.", "check_against_measurements": "This method missed its check: for six elements, differences between mean shifts were 0.32 V off, where 0.25 was allowed and predicting no change gives 0.44. That supports a large change's direction, and not its size. The other quantities are unchecked. No measured shift was compared for Sm.", "limits": "There is no silicon channel, gate metal or fixed charge, and the layer was put at the interface by hand. The potentials have no explicit long-range electrostatics. PET-MAD's energies favour large dipoles more than r²SCAN's do, so it probably exaggerates differences between layers. The slab's free faces can set its gap. The melt's height is fixed by an assumed volume for each oxide, which the added thickness mostly repeats.", "note": "This is one small glass. Its step scatters from glass to glass by 0.6 to 1.2 V, depending on the layer, so only the mean of many is a prediction. A state's shares are as our DFT code divides it among the atoms, and another division would give other shares.", "caution": "Some of these results are doubtful; see the notes after them.", "zero_of_the_shifts": "The blank only adds HfO₂ to HfO₂, which should shift nothing, yet its vacuum step lies 0.26 ± 0.05 V from that of the stack with no layer, for an unknown cause. So the zero of these shifts is unsure by about that much, and those from the blank were mostly more negative than the measured ones.", "threshold_shift_of_all_cells_V": {"mean": -0.436, "standard_error": 0.072, "cells": 128, "mean_from_the_stack_with_no_layer": -0.172}, "r2SCAN": {"vacuum_step_hafnia_less_silica_eV": -0.681, "slab_gap_eV": 4.522, "highest_filled_state_shares": {"Si": 0.0, "O": 0.95, "Hf": 0.05, "Mg": 0.0, "Sm": 0.0}, "lowest_empty_state_shares": {"Si": 0.11, "O": 0.63, "Hf": 0.12, "Mg": 0.06, "Sm": 0.09}, "threshold_shift_V": -1.159, "largest_force_left_eV_per_angstrom": 0.382, "dopants": {"Mg": {"effective_coordination_number": 4.42, "oxygen_bond_angstrom": 2.035, "share_of_its_oxygens_on_Si": 0.56, "share_of_its_oxygens_on_Hf": 0.44}, "Sm": {"effective_coordination_number": 5.43, "oxygen_bond_angstrom": 2.288, "share_of_its_oxygens_on_Si": 0.5, "share_of_its_oxygens_on_Hf": 0.61}}, "Si_O_Si_bridges": 41, "oxygens_on_one_Si": 14, "O_O_bonds": 0}, "structure_from_the_learned_potentials": {"cell_angstrom": [10.5, 10.5, 29.0], "elements": "Si O O O O Si Si O O O Si O Si O O Si Si O Si Si O O O O O O O Si O O Si O O O O O O O Si O Si Si O O Si O Si O O O O Si O O O O Si O O O Si O O Si O O Si O O Si Si Si O O O O Hf O O Hf Hf O O O O O Hf O O O O O Hf O O O Hf O O O O O O Hf O O Hf Hf Hf O O O O O Hf O O Hf Hf Hf O O Hf O O Hf O O O O Hf Hf O O Hf O Hf O Hf Hf O Hf Hf O O O Mg O O Sm O O Mg Mg Sm Sm O O O O Sm Mg", "tags": "111110100100100011010101010011010011110010011010100100100001111001011011112111211211121112121122212211112122121221111112222221212122112222122222111111111111111111", "positions_angstrom": [[6.248, 3.592, 11.119], [5.563, 8.263, 18.003], [1.569, 5.712, 10.387], [7.752, 10.244, 15.475], [6.972, 3.353, 12.6], [1.683, 9.349, 6.037], [8.033, 6.094, 10.232], [3.358, 4.165, 8.633], [4.925, 0.256, 5.794], [9.53, 5.841, 10.885], [9.61, 0.079, 6.221], [5.833, 0.377, 8.261], [8.253, 2.266, 12.74], [0.012, 7.313, 8.913], [5.95, 8.423, 5.465], [5.747, 9.278, 8.531], [7.998, 1.54, 10.019], [2.101, 9.772, 12.483], [7.364, 8.308, 6.309], [3.652, 2.487, 11.565], [2.105, 6.207, 7.88], [2.317, 3.257, 12.153], [8.967, 1.576, 6.043], [6.525, 2.23, 10.323], [4.511, 8.769, 7.586], [5.329, 8.728, 10.001], [7.072, 8.589, 7.893], [4.584, 9.181, 5.992], [8.919, 2.255, 11.257], [3.655, 7.663, 14.339], [1.116, 0.447, 8.342], [2.726, 8.383, 10.314], [8.209, 4.13, 6.733], [3.106, 8.949, 5.314], [0.557, 6.85, 15.459], [3.492, 5.147, 13.56], [8.136, 10.478, 10.21], [8.232, 8.783, 13.343], [8.014, 2.541, 6.965], [8.266, 6.064, 8.634], [7.259, 10.026, 13.927], [0.682, 6.831, 7.509], [0.907, 7.991, 6.43], [0.302, 8.187, 11.25], [4.156, 7.675, 10.446], [1.533, 2.036, 8.327], [1.622, 9.318, 11.06], [8.243, 2.182, 8.537], [8.887, 2.831, 14.102], [2.145, 10.183, 7.349], [6.48, 2.259, 6.558], [0.286, 6.731, 10.405], [10.131, 0.107, 7.779], [10.202, 5.732, 6.853], [4.69, 3.787, 11.356], [7.892, 6.78, 6.14], [8.597, 5.654, 7.084], [3.987, 2.076, 7.367], [8.492, 9.428, 5.902], [7.587, 7.47, 10.943], [2.272, 4.04, 13.569], [4.036, 6.31, 9.622], [6.968, 4.93, 10.582], [5.31, 1.259, 6.999], [0.48, 10.253, 5.343], [3.405, 1.969, 10.029], [3.064, 2.584, 8.565], [1.145, 10.373, 9.892], [4.569, 7.253, 11.971], [2.675, 5.5, 9.2], [4.323, 6.521, 13.479], [0.005, 5.388, 15.024], [5.805, 3.088, 18.627], [8.93, 5.701, 17.994], [2.0, 9.376, 21.872], [8.805, 0.397, 18.064], [7.168, 9.584, 18.403], [5.424, 0.247, 18.012], [8.998, 9.376, 21.871], [3.833, 9.349, 18.389], [2.039, 6.826, 19.429], [3.75, 9.05, 23.685], [0.323, 8.08, 19.249], [2.074, 0.041, 18.003], [0.319, 0.288, 19.953], [1.995, 1.404, 21.671], [0.066, 4.365, 18.257], [2.044, 5.166, 18.187], [3.792, 5.527, 20.039], [5.499, 4.125, 21.871], [0.574, 2.854, 19.442], [9.0, 4.128, 21.874], [5.536, 6.875, 19.553], [3.755, 8.015, 19.88], [3.748, 1.357, 23.625], [0.248, 6.61, 23.636], [3.75, 10.489, 22.154], [8.742, 8.364, 17.728], [7.249, 6.608, 23.63], [2.0, 4.128, 21.869], [0.184, 5.628, 19.958], [7.104, 0.376, 20.019], [3.738, 0.185, 20.009], [5.362, 1.468, 19.633], [0.252, 3.798, 23.684], [7.29, 8.116, 19.841], [5.498, 7.904, 23.261], [0.248, 10.491, 22.155], [7.239, 4.422, 18.102], [7.248, 3.798, 23.686], [2.568, 7.912, 17.662], [0.248, 9.052, 23.684], [8.996, 1.404, 21.674], [5.397, 5.506, 17.993], [3.877, 4.137, 18.547], [3.025, 10.436, 15.311], [7.211, 3.698, 16.235], [0.033, 9.798, 18.054], [9.025, 7.021, 19.507], [8.998, 7.904, 23.262], [9.0, 6.656, 21.677], [3.75, 6.608, 23.633], [5.498, 2.653, 23.26], [5.496, 1.403, 21.674], [0.248, 1.358, 23.627], [2.039, 1.536, 19.527], [7.247, 9.05, 23.685], [2.458, 3.006, 14.796], [5.496, 6.651, 21.677], [10.477, 4.298, 16.23], [8.999, 2.653, 23.26], [1.998, 7.905, 23.265], [8.759, 3.095, 18.376], [7.222, 5.518, 19.97], [0.249, 5.243, 22.162], [5.5, 9.375, 21.869], [3.75, 5.242, 22.16], [7.25, 1.357, 23.632], [2.173, 1.55, 16.088], [7.249, 5.24, 22.159], [1.998, 6.656, 21.68], [1.999, 2.653, 23.257], [7.25, 10.491, 22.158], [3.749, 3.799, 23.685], [7.651, 0.811, 13.03], [2.922, 2.513, 17.68], [3.848, 10.25, 13.427], [3.684, 2.771, 20.026], [5.919, 6.278, 13.797], [2.12, 8.39, 15.569], [0.201, 9.36, 16.109], [4.219, 1.398, 12.534], [9.292, 1.659, 19.682], [6.479, 7.836, 12.56], [9.117, 8.107, 15.478], [7.285, 4.649, 14.37], [0.86, 4.838, 13.756], [8.974, 5.894, 14.638], [0.298, 1.489, 16.604], [5.788, 9.494, 13.55], [8.76, 1.902, 16.248], [8.792, 9.031, 11.27]]}, "structure_after_r2SCAN": {"cell_angstrom": [10.5, 10.5, 29.0], "elements": "Si O O O O Si Si O O O Si O Si O O Si Si O Si Si O O O O O O O Si O O Si O O O O O O O Si O Si Si O O Si O Si O O O O Si O O O O Si O O O Si O O Si O O Si O O Si Si Si O O O O Hf O O Hf Hf O O O O O Hf O O O O O Hf O O O Hf O O O O O O Hf O O Hf Hf Hf O O O O O Hf O O Hf Hf Hf O O Hf O O Hf O O O O Hf Hf O O Hf O Hf O Hf Hf O Hf Hf O O O Mg O O Sm O O Mg Mg Sm Sm O O O O Sm Mg", "tags": "111110100100100011010101010011010011110010011010100100100001111001011011112111211211121112121122212211112122121221111112222221212122112222122222111111111111111111", "positions_angstrom": [[6.25, 3.596, 11.052], [5.504, 9.031, 17.624], [1.6, 5.784, 10.394], [7.326, 10.014, 15.58], [6.844, 3.238, 12.546], [1.683, 9.349, 6.037], [8.073, 6.144, 10.228], [3.358, 4.165, 8.633], [4.925, 0.256, 5.794], [9.559, 5.892, 10.898], [9.61, 0.079, 6.221], [5.833, 0.377, 8.261], [8.285, 2.403, 12.718], [0.012, 7.313, 8.913], [5.95, 8.423, 5.465], [5.747, 9.278, 8.531], [7.916, 1.503, 9.982], [2.148, 9.844, 12.473], [7.364, 8.308, 6.309], [3.637, 2.71, 11.458], [2.105, 6.207, 7.88], [2.331, 3.592, 11.912], [8.967, 1.576, 6.043], [6.466, 2.257, 10.208], [4.511, 8.769, 7.586], [5.331, 8.767, 10.002], [7.072, 8.589, 7.893], [4.584, 9.181, 5.992], [8.841, 2.165, 11.216], [3.669, 7.814, 14.342], [1.116, 0.447, 8.342], [2.694, 8.501, 10.192], [8.209, 4.13, 6.733], [3.106, 8.949, 5.314], [0.616, 7.139, 15.5], [3.747, 5.316, 13.375], [7.993, 10.439, 10.215], [8.143, 9.033, 13.238], [8.014, 2.541, 6.965], [8.266, 6.064, 8.634], [7.179, 10.171, 13.982], [0.682, 6.831, 7.509], [0.907, 7.991, 6.43], [0.345, 8.24, 11.254], [4.094, 7.75, 10.364], [1.533, 2.036, 8.327], [1.635, 9.387, 11.046], [8.243, 2.182, 8.537], [9.1, 3.371, 13.689], [2.145, 10.183, 7.349], [6.48, 2.259, 6.558], [0.312, 6.78, 10.417], [10.131, 0.107, 7.779], [10.202, 5.732, 6.853], [4.709, 3.938, 11.124], [7.892, 6.78, 6.14], [8.597, 5.654, 7.084], [3.987, 2.076, 7.367], [8.492, 9.428, 5.902], [7.623, 7.533, 10.894], [2.387, 4.401, 13.321], [4.024, 6.363, 9.581], [7.084, 4.953, 10.716], [5.31, 1.259, 6.999], [0.48, 10.253, 5.343], [3.404, 1.972, 10.02], [3.064, 2.584, 8.565], [1.097, 10.438, 9.912], [4.455, 7.481, 11.902], [2.675, 5.5, 9.2], [4.391, 6.792, 13.419], [0.14, 5.802, 14.739], [5.793, 3.891, 18.219], [8.894, 6.607, 17.498], [1.97, 10.241, 21.506], [8.726, 1.224, 17.591], [7.101, 10.363, 17.919], [5.363, 1.06, 17.611], [8.968, 10.241, 21.504], [3.804, 10.124, 17.976], [2.022, 7.662, 19.076], [3.72, 9.914, 23.318], [0.356, 8.883, 18.967], [2.063, 0.775, 17.743], [0.238, 1.125, 19.576], [1.965, 2.268, 21.304], [0.072, 5.196, 17.954], [2.014, 5.934, 17.856], [3.775, 6.345, 19.679], [5.469, 4.989, 21.504], [0.568, 3.656, 19.023], [8.97, 4.993, 21.507], [5.498, 7.704, 19.19], [3.725, 8.846, 19.521], [3.718, 2.222, 23.258], [0.218, 7.474, 23.269], [3.72, 11.354, 21.788], [8.819, 9.214, 17.654], [7.219, 7.473, 23.264], [1.97, 4.992, 21.502], [0.105, 6.428, 19.604], [7.104, 1.228, 19.597], [3.736, 1.003, 19.639], [5.348, 2.268, 19.242], [0.222, 4.663, 23.317], [7.193, 8.941, 19.47], [5.468, 8.768, 22.894], [0.218, 11.356, 21.788], [7.186, 5.266, 17.706], [7.218, 4.663, 23.319], [2.53, 8.656, 17.328], [0.218, 9.916, 23.317], [8.966, 2.269, 21.307], [5.364, 6.314, 17.638], [3.851, 4.933, 18.214], [3.207, 10.872, 15.255], [7.3, 4.594, 15.818], [-0.027, 10.604, 17.645], [8.981, 7.86, 19.196], [8.968, 8.769, 22.895], [8.97, 7.52, 21.31], [3.72, 7.472, 23.266], [5.468, 3.517, 22.894], [5.466, 2.268, 21.308], [0.218, 2.222, 23.26], [2.021, 2.326, 19.198], [7.217, 9.914, 23.318], [2.432, 3.352, 14.514], [5.466, 7.516, 21.31], [10.467, 4.665, 15.914], [8.969, 3.517, 22.893], [1.968, 8.77, 22.898], [8.728, 3.975, 18.096], [7.244, 6.352, 19.578], [0.219, 6.108, 21.795], [5.47, 10.239, 21.502], [3.72, 6.106, 21.793], [7.22, 2.221, 23.265], [2.286, 2.021, 15.918], [7.219, 6.104, 21.792], [1.968, 7.52, 21.313], [1.969, 3.517, 22.89], [7.22, 11.355, 21.791], [3.719, 4.663, 23.318], [7.885, 1.113, 13.606], [2.919, 3.246, 17.364], [3.913, 10.601, 13.367], [3.671, 3.599, 19.689], [5.999, 6.794, 13.632], [1.992, 8.893, 15.167], [0.022, 9.801, 15.783], [4.189, 1.749, 12.547], [9.156, 2.414, 19.314], [6.361, 8.264, 12.271], [8.99, 8.266, 15.561], [7.438, 5.155, 13.752], [1.099, 5.38, 13.496], [9.212, 6.318, 14.156], [0.384, 1.846, 16.265], [5.757, 9.891, 13.277], [8.948, 2.837, 15.958], [8.838, 9.083, 11.296]]}, "notes_on_the_results": {"known_limit": "Where our DFT code holds a lanthanide's 4f shell in the core, it uses pslibrary's PAW files with an added f projector. That projector was set by agreement with VASP, so a repeat in VASP isn't wholly independent. "}, "run_times": ["melt and quench of 2 cells with the learned potential PET-MAD, 64 runs (162 atoms): 2,073 to 5,385 s each on 4 vCPUs (AMD EPYC, Intel Xeon).", "r²SCAN relaxation in our DFT code, 128 runs (162 atoms): 126 to 837 s each on 16 vCPUs (AMD EPYC, Intel Xeon).", "HSE06 single point in our DFT code, 4 runs (162 atoms): 454 to 574 s each on 16 vCPUs (AMD EPYC)."]}